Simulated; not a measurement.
{"formula": "LaY2Mg3", "space_group": "P4/mmm", "property": "magnetic moments under pressure", "method": {"name": "r²SCAN, from cells of slightly less and more volume with the shape and atoms relaxed, at 0 K", "program": "dft", "known_error": "In our tests of r²SCAN on three strongly magnetic metals, the net moment's fall with pressure was within 12% of the measured one in two of them, but three times too small in YFe₂, and in 29 crystals whose d ln m/d ln V was 1 or more, another meta-GGA found no magnetic order in half, and typically differed by a factor of two in the rest."}, "caution": "The crystal's structure or ground state is in some doubt; see the notes after the results.", "structure": {"cell": {"a": 3.822, "c": 11.899}, "sites": [["La", "1a", 0, 0, 0], ["Y", "2g", 0, 0, 0.3395], ["Mg", "1d", 0.5, 0.5, 0.5], ["Mg", "2h", 0.5, 0.5, 0.1813]], "relaxed_in": "r²SCAN", "starting_structure": "a calculated one from the Alexandria database"}, "values": {"log_moment_slope_with_log_volume": 8.57, "hydrostatic_bulk_modulus_GPa": 38.2}, "ground_state": {"method": "r²SCAN", "program": "dft", "energy_above_hull_meV_per_atom": 9, "magnetic_order": "ferrimagnetic", "kind_of_order_is_decided_in_this_method": false}, "notes_on_the_results": {"notes": ["With 2% less and more volume (steps of 0.02 in ln V), and the shape and atoms relaxed, in the same magnetic order, the pressure changes by +0.79 and −0.74 GPa, which is a bulk modulus of 38.2 GPa. Each 1% of volume changes a by 0.30% and c by 0.39%.", "The integral of the spin density's size, which is 0.09 μB per atom, changes by −17.28% when squeezed and by +17.00% when stretched, so d ln m/d ln V is 8.57. The net moment changes by +0.055 and −0.092 μB per formula unit.", "The remaining notes are on the crystal's structure and ground state.", "The magnetic order is undecided, since the lowest states are too close to rank with confidence. DFT often gives a metal weak moments that the real one lacks, so this one's may not be real."]}, "run_times": {"this_property": ["r²SCAN relaxation in a fixed cell, 7 runs (6 atoms, 486 k-points, spin-polarised): from 13 s (1 step) to 24 s (3 steps) on 16 vCPUs (AMD EPYC), summing to 2.1 min."]}}